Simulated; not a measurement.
{"formula": "Nb4AuAl", "space_group": "Cmmm", "property": "optical response and colour of a metal", "method": {"name": "r²SCAN", "program": "dft", "known_error": "In our tests on 21 metals, its reflectance near 633 nm missed the measured one by 4 percentage points in the median, but by 19 to 28 in copper, TiN and AuAl₂, and in an earlier test by 38 in VN."}, "notes": ["The spectrum is that of independent particles, without local fields or spin–orbit coupling. The free electrons' damping isn't calculated, but taken as 0.1 eV. The transitions between bands are smeared by 0.1 eV, and their lifetimes, which would smooth peaks and dips, are left out.", "A reflectance is a flat surface's at normal incidence, and the colour is that of its mirror reflection in daylight. They and ε are means over polarisations. The film is free-standing and has that mean ε, and the sunlight is AM1.5G. The sphere is far smaller than the wavelength, and a value for a range is a mean over photon energy.", "The lowest plasmon is taken as the first energy at which ε₁ rises through zero with an ε₂ under 2, or under 5 if that zero is sharp. The strongest peak of energy loss can lie far higher. Over 8 eV ε₁ often grazes zero, so the plasmon can be many eV wide, and another zero could have counted. Its energy hasn't been tested against measurement."], "values": {"unscreened_plasma_energy_of_free_electrons_eV": 5.21, "least_unscreened_plasma_energy_over_polarisations_eV": 3.81, "polarisation_of_plasmon_and_onset": "along a", "lowest_plasmon_eV": 17.01, "interband_onset_eV": null, "reflectance_percent": {"450 nm": 52, "550 nm": 54, "633 nm": 60, "650 nm": 61}, "permittivity_at_633_nm": {"ε1": -5.3, "ε2": 22}, "interband_ε2": {"0.5 eV": 71, "0.75 eV": 56, "1 eV": 41, "1.25 eV": 32, "1.5 eV": 32, "2 eV": 21, "3 eV": 19, "5 eV": 13}, "plasmonic_quality_−ε1/ε2_at_633_nm": 0.24, "colour_CIELAB": {"L*": 79, "a*": 4, "b*": 3, "C*": 5}, "sunlight_absorbed_by_an_opaque_piece_percent": 37, "daylight_through_a_10_nm_film_percent": 23, "width_of_hyperbolic_range_eV": 0.0, "absorption_of_a_small_sphere_in_water_um2_per_um3": {"400 to 700 nm": 13, "700 to 1350 nm": 3.9}, "mean_interband_ε2_from_800_to_2500_nm": 44}, "structure": {"cell": {"a": 3.469, "b": 13.834, "c": 4.348}, "sites": [["Nb", "4i", 0, 0.3339, 0], ["Nb", "4j", 0, 0.1657, 0.5], ["Au", "2a", 0, 0, 0], ["Al", "2c", 0.5, 0, 0.5]], "relaxed_in": "r²SCAN", "starting_structure": "a guess, made by putting other elements into another crystal's structure, and relaxing or resizing it with learned potentials"}, "ground_state": {"method": "r²SCAN", "program": "dft", "energy_above_hull_meV_per_atom": 16, "magnetic_order": "none"}, "notes_on_the_results": {"notes": ["The free electrons' plasma energy is 5.21 eV (6.0 along a, 3.8 along b and 5.6 along c). The plasmon is given for light polarised along a, where the crystal conducts best. That polarisation's ε₁ first rises through zero at 2.28 eV, but with an ε₂ of 18 that is too damped to count as a plasmon. The lowest zero that is sharp, or has little loss, is the plasmon at 17.01 eV.", "For light polarised along a, the ε₂ of the transitions between bands is already over 1 at 0.3 eV, the lowest energy that is looked at, so no onset is given. A clear window, in which it stays under 1 just above the plasmon, is looked for only where the plasmon lies under 5 eV.", "At 633 nm, depending on the polarisation, it reflects 56% along a, 63% along b and 60% along c, a contrast of 7 points.", "The absorption of a small sphere of it in water has no strong, clear peak between 0.5 and 5 eV, but rises to 42 μm² per μm³ by 5 eV. The sphere's plasmon needs ε₁ near −3.5 and a small ε₂.", "From 0.78 eV to 1.65 eV, ε₁ is negative for one polarisation and positive for another, and that is the widest of several such stretches. But to count as hyperbolic it has to be larger in size than ε₂ in both, and no such range is 0.05 eV wide. Within that stretch it comes nearest at 1.12 eV, where ε is −30 + 33i along a, 14 + 35i along b and −28 + 43i along c."]}, "run_times": {"this_property": ["r²SCAN single point with independent-particle optics (6 atoms, 640 k-points, 52 empty bands, k·p interpolation between the k-points): 18 min on 4 vCPUs (AMD EPYC)."]}}